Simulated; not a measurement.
{"formula": "ScFe2", "space_group": "P6_3/mmc", "property": "relaxed structure and ground state", "method": {"name": "BEEF-vdW", "program": "VASP 6.6.1", "in_general": "The crystal is relaxed with density functional theory in VASP, a plane-wave PAW code, using BEEF-vdW, a nonlocal van der Waals functional that was trained on molecules, solids and surfaces, with spin. DFT starts from a learned potential's guess (PET-MAD or PET-OMat) where that lies near the starting structure, and from the starting structure too where the guess goes far. A few collinear magnetic orders are tried wherever a moment survives, and the relaxation keeps the starting symmetry unless such an order lowers it. All this is at 0 K, for perfectly ordered crystals, without zero-point energy, spin–orbit coupling or a Hubbard U. VASP gives the energies, forces and stresses, and our own optimiser moves the atoms and the cell, with the stress corrected for the finite cutoff."}, "values": {"volume_Å3_per_atom": 14.49, "density_g_per_cm3": 5.99, "formation_energy_eV_per_atom": -0.239, "band_gap_eV": 0.0, "magnetic_order": "ferrimagnetic", "net_spin_moment_μB_per_formula_unit": 3.09, "largest_atomic_spin_moment_μB": 2.11}, "structure": {"cell": {"a": 4.974, "c": 8.114}, "sites": [["Sc", "4f", "1/3", "2/3", 0.0626], ["Fe", "2a", 0, 0, 0], ["Fe", "6h", 0.8316, 0.6632, 0.25]], "relaxed_in": "BEEF-vdW", "starting_structure": "a calculated one from the Materials Project", "before_relaxation": {"space_group": "P6_3/mmc", "cell": {"a": 4.988, "c": 8.138}, "sites": [["Sc", "4f", "1/3", "2/3", 0.0633], ["Fe", "2a", 0, 0, 0], ["Fe", "6h", 0.8331, 0.6662, 0.25]]}}, "notes_on_the_results": {"notes": ["Relaxed ScFe₂: space group P6_3/mmc, 12 atoms in the primitive cell, 14.49 Å³ per atom, 5.99 g/cm³", "Neighbours: Sc has 12 Fe (3 at 2.91 and 9 at 2.92 Å) and 4 Sc (1 at 3.04 and 3 at 3.05 Å). Fe1 has 6 Fe at 2.49 Å and 6 Sc at 2.92 Å [icosahedron]. Fe2 has 6 Fe (2 at 2.46, 2 at 2.49 and 2 at 2.51 Å) and 6 Sc (2 at 2.91 and 4 at 2.92 Å) [icosahedron].", "Formation energy: −0.239 eV per atom, from hcp Sc (space group P6_3/mmc, ferromagnetic in BEEF-vdW, unlike the real metal) and ferromagnetic bcc Fe (space group Im-3m).", "Magnetism: ferrimagnetic, with a net moment of 3.09 μB per formula unit (μ₀M = 0.828 T). The moments within atomic spheres, whose radii are about 0.4 of each atom's shortest bond and so grow with it, are Sc −0.55, Fe1 2.11, Fe2 2.07 μB.", "This is the lowest state found from 17 collinear starts. On the structure relaxed from parallel spins, rougher runs with fewer k-points give the states these energies in meV per Fe, by the share of pairs that are opposed: parallel on Fe1 and Fe2 with Sc opposed, 0; none of Fe2–Fe2 at 2.46 Å and half of Fe1–Fe2 at 2.49 Å, +92; 2/3 of Fe2–Fe2 at 2.46 Å and none of Fe1–Fe2 at 2.49 Å, +94. With each relaxed and with the full k-points, the best other state whose large spins aren't parallel lies 84 meV per Fe higher. The list leaves out further states, from +125 up.", "Band gap (BEEF-vdW): none, so it is a metal. The density of states at the Fermi level, averaged over about 0.1 eV, is 0.64 per eV per atom. Its spin polarisation is 2%, in favour of the majority spin."]}, "run_times": {"this_calculation": ["VASP, BEEF-vdW single point, 16 runs (12 atoms): from 87 s (48 k-points, spin-polarised, light settings) to 1.9 h (196 k-points, spin-polarised, light settings) on 16 vCPUs, summing to 5.0 h.", "VASP, BEEF-vdW single point, 7 runs (24 atoms, spin-polarised): from 26 min to 4.6 h (both of those: 96 k-points, light settings) on 32 vCPUs (AMD EPYC), summing to 9.7 h.", "The learned potential PET-OMat, finite-difference Hessian to precondition DFT's relaxation, 4 runs: from 12 s (12 atoms) to 16 s (24 atoms) on 4 vCPUs (AMD EPYC), summing to 55 s.", "VASP, BEEF-vdW relaxation, 4 runs (12 atoms, spin-polarised): from 13 min (144 k-points, 3 steps) to 20 min (144 k-points, 4 steps) on 16 vCPUs, summing to 67 min.", "VASP, BEEF-vdW relaxation (24 atoms, 60 k-points, spin-polarised, 9 steps): 2.4 h on 32 vCPUs (Intel Xeon).", "VASP, BEEF-vdW single point with band energies (12 atoms, 320 k-points, bands at 88 k-points, spin-polarised): 27 min on 16 vCPUs (AMD EPYC).", "Together these used 493 vCPU-hours."]}}